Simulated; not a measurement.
{"formula": "NiVO4", "space_group": "Cm", "property": "band gap", "method": {"name": "HSE06, without phonons or spin–orbit coupling", "program": "dft", "known_error": "In our tests on 44 magnetic insulators of 3d metals, HSE06 missed the measured gap, mostly an edge of absorption, by 0.7 eV on average, and was usually too wide."}, "notes": ["HSE06's band edges were sought on its k-mesh, at points where the ground state's bands lie at or near their edges, and where its own levels pointed to a narrower gap. So a place that symmetry doesn't fix is usually taken from those bands, and is only rough.", "Coordinates of k are in the reciprocal axes of the conventional cell.", "The remaining notes are on the crystal's structure and ground state.", "r²SCAN+U can choose the wrong magnetic order, or give one to a crystal that really has none."], "structure": {"cell": {"a": 8.667, "b": 6.354, "c": 5.606, "beta": 129.81}, "sites": [["Ni", "2a", 0, 0, 0], ["Ni", "2a", 0.4834, 0, 0.73], ["V", "2a", 0.0346, 0, 0.5371], ["V", "2a", 0.5175, 0, 0.2851], ["O", "2a", 0.2924, 0, 0.7937], ["O", "2a", 0.3066, 0, 0.2967], ["O", "2a", 0.6581, 0, 0.1639], ["O", "2a", 0.684, 0, 0.6812], ["O", "4b", 0.4872, 0.3123, 0.7264], ["O", "4b", 0.4887, 0.3053, 0.2503]], "relaxed_in": "r²SCAN+U (U = 2.4 eV on Ni and 1 eV on V)", "starting_structure": "a calculated one from the Alexandria database"}, "values": {"band_gap_eV": 1.6, "gap_type": "direct", "valence_top_at": "near k = (0, 0.4, 0.5)", "conduction_bottom_at": "near k = (0, 0.4, 0.5)", "least_direct_gap_eV": 1.6, "sizes_of_the_largest_moments_within_atomic_spheres_μB": {"Ni": 1.04}}, "ground_state": {"method": "r²SCAN+U", "program": "dft", "energy_above_hull_meV_per_atom": 136, "band_gap_eV": 0.6, "magnetic_order": "ferromagnetic"}, "notes_on_the_results": {"notes": ["Both edges belong to the majority spin.", "The remaining notes are on the crystal's structure and ground state.", "The crystal's relaxation began in space group I4_1md with 12 atoms in the primitive cell, and didn't keep that symmetry."]}, "run_times": {"this_property": ["HSE06 single point with band energies (12 atoms, 60 k-points, bands at 6 k-points, spin-polarised): 40 s on 16 vCPUs (AMD EPYC)."]}}